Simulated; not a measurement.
{"formula": "Ba2YbIrO6", "space_group": "Fm-3m", "property": "lattice thermal conductivity", "of": {"temperature_K": 300}, "method": {"name": "the phonons' Boltzmann equation with three-phonon, four-phonon and isotope scattering but none by electrons or spins, and wave-like tunnelling between branches, on forces from r²SCAN", "program": "The DFT code, phono3py 4.13 and FourPhonon 1.3, with our own scripts for the force constants", "known_error": "In our test on six metals, against the lattice's part in published calculations that have the electrons' scattering, three came within 15% and three were about 2 to 4 times too high, and four carbides and nitrides that we checked for their high values were 4 to 9 times too high."}, "notes": ["The crystal is taken as perfectly ordered, and any mixing of its elements on one kind of site, as in a solid solution, would usually lower the conductivity, and greatly if their masses differ widely.", "The conductivity is a mean over directions, for the perfect lattice as it is at 0 K, whether or not that survives to this temperature.", "The force constants were fitted to the forces in 52 randomly displaced supercells, without the long-range forces of Born charges, which need a gap.", "The forces are those of the ferromagnetic state that was calculated, at 0 K. Heat that the spins carry is left out, and so is their scattering of phonons. That scattering would lower the lattice's part, above all where the spins are disordered.", "In r²SCAN the crystal has no gap, or one of under 0.1 eV. Heat that electrons carry, which is most of a good metal's, is left out, and so is their scattering of phonons. In our test, InAs, InSb and black phosphorus, whose calculated gaps are under 0.1 eV, came within 13% of their measured conductivities. Cu, TiC and θ-TaN came within 15% of the lattice's part in published calculations that have that scattering, but W was 4 times as high. Al was about 2 to 3.5 times as high as published even without it. TiN, HfN, TaC and NbC, which were checked for their high values, were 4 to 9 times as high as published lattice parts.", "The strongest bonds set the cubic forces' share, which says little of a loosely held atom.", "The carriers' medians are weighted by the heat that each mode carries, and that of the free path needn't be the product of the other two. These medians follow whichever modes still carry the heat, so more scattering can raise them.", "Branches are counted from the lowest at each wavevector.", "The phonons' mesh has 729 wavevectors, and a listed mode's share of the heat is that of all its equivalent wavevectors together. The modes nearest Γ also stand for the longer waves that the mesh misses, so their shares, and those of the lowest frequencies, depend on the mesh. The four-phonon rates are sampled at random, so the lifetime and share of a mode that is scattered mostly that way can be far off.", "Tunnelling between branches is in the conductivity, and is left out of the shares of the heat and of the medians.", "The heat capacity and the diffusivity too are the vibrations' alone.", "The supercells' electrons are smeared by 0.2 eV, which weakens any anomaly that comes from the Fermi surface.", "Wavevectors q are in the reciprocal axes of the conventional cell.", "The values leave out spin–orbit coupling.", "The remaining notes are on the crystal's structure and ground state.", "r²SCAN binds trivalent Yb too weakly, by about 0.6 eV for each Yb atom beyond its usual error, and divalent YbCl₂ by 0.4, in our tests against measurement. It also puts Yb's filled 4f levels too high, which narrows the gap of a compound of divalent Yb or closes it.", "The magnetic orders were compared without spin–orbit coupling, which is strong on Ir, and can change which is lowest.", "r²SCAN can give a metal moments that are too large, or that the real one lacks, and can choose the wrong order."], "caution": "Some of these results are doubtful; see the notes after them.", "structure": {"cell": {"a": 8.307}, "sites": [["Ba", "8c", 0.25, 0.25, 0.25], ["Yb", "4a", 0, 0, 0], ["Ir", "4b", 0.5, 0.5, 0.5], ["O", "24e", 0.2636, 0, 0]], "relaxed_in": "r²SCAN", "starting_structure": "a calculated one from the Alexandria database"}, "values": {"conductivity_W_per_m_K": 7.1, "isotopically_pure_conductivity_W_per_m_K": 7.2, "conductivity_in_100_nm_grains_W_per_m_K": 5.3, "frequency_below_which_heat_is_carried_in_100_nm_grains_cm-1": {"50%": 118, "90%": 218}, "percent_of_heat_by_the_lowest_three_branches_in_100_nm_grains": 41, "lattice_thermal_diffusivity_mm2_per_s": 2.9, "isochoric_heat_capacity_MJ_per_m3_K": 2.41, "heat_carriers": {"median_free_path_nm": 17, "median_speed_km_per_s": 2.3, "median_lifetime_ps": 8.2, "percent_of_heat_capacity_that_carries_half_the_heat": 3.5}, "frequency_below_which_heat_is_carried_cm-1": {"50%": 84, "90%": 169}, "percent_of_heat_by_frequency_cm-1": {"0 to 50": 29, "50 to 100": 25, "100 to 150": 31, "150 to 200": 7, "200 to 250": 0, "250 to 300": 1, "300 to 350": 3, "over 350": 3}, "percent_of_heat_by_branch": {"1": 16, "2": 15, "3": 22, "4": 1, "5": 1, "6": 1, "7 to 30": 45}, "modes_that_carry_the_most_heat": [{"branch": 3, "at": "q = (1/9, 1/9, 1/9)", "equivalent_wavevectors": 8, "frequency_cm-1": 40, "speed_km_per_s": 5.0, "lifetime_ps": 36, "percent_of_heat": 7.5}, {"branch": 3, "at": "q = (2/9, 0, 0)", "equivalent_wavevectors": 6, "frequency_cm-1": 50, "speed_km_per_s": 5.0, "lifetime_ps": 25, "percent_of_heat": 3.6}, {"branch": 3, "at": "q = (1/3, 1/9, 1/9)", "equivalent_wavevectors": 24, "frequency_cm-1": 74, "speed_km_per_s": 3.9, "lifetime_ps": 13, "percent_of_heat": 3.6}, {"branch": 1, "at": "q = (1/9, 1/9, 1/9)", "equivalent_wavevectors": 8, "frequency_cm-1": 25, "speed_km_per_s": 3.1, "lifetime_ps": 39, "percent_of_heat": 3.3}, {"branch": 2, "at": "q = (1/9, 1/9, 1/9)", "equivalent_wavevectors": 8, "frequency_cm-1": 25, "speed_km_per_s": 3.1, "lifetime_ps": 39, "percent_of_heat": 3.3}, {"branch": 3, "at": "q = (2/9, 2/9, 0)", "equivalent_wavevectors": 12, "frequency_cm-1": 64, "speed_km_per_s": 4.4, "lifetime_ps": 17, "percent_of_heat": 3.2}, {"branch": 2, "at": "q = (1/3, 1/9, 1/9)", "equivalent_wavevectors": 24, "frequency_cm-1": 43, "speed_km_per_s": 2.7, "lifetime_ps": 16, "percent_of_heat": 2.0}, {"branch": 1, "at": "q = (1/3, 1/9, 1/9)", "equivalent_wavevectors": 24, "frequency_cm-1": 42, "speed_km_per_s": 2.7, "lifetime_ps": 15, "percent_of_heat": 1.9}], "heat_capacity_weighted_anharmonic_linewidth_percent_of_frequency": 1.4, "cubic_forces_at_classical_thermal_displacements_percent_of_harmonic": 15, "four_phonon_percent_of_heat_carrying_phonons_scattering": 16, "tunnelling_percent_of_conductivity": 4}, "ground_state": {"method": "r²SCAN", "program": "dft", "energy_above_hull_meV_per_atom": 0, "magnetic_order": "ferromagnetic"}, "notes_on_the_results": {"notes": ["The conductivity would be 24% higher without four-phonon scattering, and unchanged in the relaxation-time approximation.", "Our own correction for the longest sound waves, which phono3py's mesh samples poorly, gives 10% of the conductivity.", "The grains' walls are taken to scatter every phonon. The conductivity in grains includes 0.27 W/(m K) of tunnelling, which was calculated again with the walls' scattering added to the modes' widths.", "Tunnelling isn't calculated again for the mean values without four-phonon scattering and with one isotope of each element, but is held at 0.28 W/(m K).", "By the fitted force constants, the lowest optical mode at Γ is 92 cm⁻¹, with 100% of its kinetic energy on O; and the lowest mode of the waves that double the cell, at X, is 82 cm⁻¹, moving the atoms mostly along the wavevector, with 100% of its kinetic energy on Ba. A mode can be low because its atoms are heavy, so these shares needn't show which atom is held most loosely.", "The fitted force constants give no imaginary phonon.", "Its harmonic spectrum, by frozen waves, isn't settled, since shifts of the atoms by about 0.003 Å changed the energy or the moments by more than harmonic forces allow. So its stability isn't known, and the same may have spoilt the numbers here.", "The remaining notes are on the crystal's structure and ground state.", "With an open 4f shell on Yb, the crystal may really have a gap: in our tests r²SCAN left none in NaYbS₂, to which HSE06 gave 2.2 eV."]}, "run_times": {"this_property": ["Drawing of randomly displaced supercells: 1 s on 4 vCPUs (Intel Xeon).", "r²SCAN single point, 56 runs (spin-polarised): from 46 s (30 atoms, 50 k-points) to 4.2 min (50 atoms, 30 k-points) on 16 vCPUs, summing to 1.7 h.", "phono3py and FourPhonon, phonon Boltzmann transport with three-phonon scattering and randomly sampled four-phonon processes, after a fit of force constants to given forces (10 atoms, 729 three-phonon q-points): 47 s on 16 vCPUs (Intel Xeon).", "Together these used 27 vCPU-hours."]}}